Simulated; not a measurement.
{"formula": "SrNiIrGe2", "space_group": "I-4m2", "property": "Mössbauer parameters", "of": {"nucleus": "193Ir"}, "method": {"name": "r²SCAN", "program": "dft", "known_error": "These runs use the DFT code's usual PAW data, as the ground state did."}, "notes": ["The hyperfine field rests on the calculated magnetic order, leaves out its orbital and dipolar parts, which can be as large, and isn't given as a value. It has hardly been tested at this nucleus, and may be several times off.", "Spin–orbit coupling is left out, which can move the gradients at and beside Ir. In our tests it moved some heavy elements' by next to nothing, and Bi's in Bi₂Se₃ by over half.", "The gradients are those of the magnetic state, whose order, uneven filling of the orbitals or slight distortion can give a site a gradient or an asymmetry that the structure's symmetry forbids."], "caution": "The crystal's structure or ground state is in some doubt; see the notes after the results.", "values": {"sites": {"Ir": {"isomer_shift_mm_per_s": 0.0, "quadrupole_splitting_mm_per_s": -1.12, "Vzz_1e21_V_per_m2": -7.23, "asymmetry": 0, "Vzz_axis": "along c", "contact_hyperfine_field_T": null}}}, "structure": {"cell": {"a": 4.128, "c": 10.893}, "sites": [["Sr", "2a", 0, 0, 0], ["Ni", "2c", 0, 0.5, 0.25], ["Ir", "2d", 0, 0.5, 0.75], ["Ge", "4e", 0, 0, 0.3667]], "relaxed_in": "r²SCAN", "starting_structure": "a calculated one from the Open Quantum Materials Database"}, "ground_state": {"method": "r²SCAN", "program": "dft", "energy_above_hull_meV_per_atom": 34, "magnetic_order": "antiferromagnetic", "kind_of_order_is_decided_in_this_method": false}, "notes_on_the_results": {"notes": ["The parameters are for atoms at rest. Velocities are for the γ ray of 73 keV. The splitting has the sign of eQVzz, for the ground level's tabulated quadrupole moment Q of +751 mb (Stone, IAEA, INDC(NDS)-0833, 2021).", "At Ir the calculation gives a contact hyperfine field of size 50.0 T.", "By Löwdin's projections in the DFT code, Ir's d orbitals hold 8.10 electrons, and dxy + dx²−y² − (dxz + dyz)/2 − dz² is −0.14, with z along the axis of Vzz. These counts move charge from anions to cations, so they compare only between sites with like neighbours, and to about 0.03 electron. A positive imbalance makes Vzz more positive, but uneven p orbitals, which aren't counted, often outweigh it.", "The isomer shift is against Ir metal, from the density at the nucleus by a straight line that is fitted to the measured shifts of 7 sites. So few sites make the known error itself unsure, and five of them are complex ions, which we calculated in salts of our own choice.", "The remaining notes are on the crystal's structure and ground state.", "The magnetic order is undecided, since the lowest states are too close to rank with confidence. DFT often gives a metal weak moments that the real one lacks, so this one's may not be real."]}, "run_times": {"this_property": ["r²SCAN single point with electric field gradients (10 atoms, 2,250 k-points, spin-polarised): 63 s on 16 vCPUs (Intel Xeon).", "r²SCAN single point with electric field gradients on a coarser k-mesh as a check (10 atoms, 968 k-points, spin-polarised): 2.5 min on 4 vCPUs (Intel Xeon).", "r²SCAN single point (10 atoms, 486 k-points, spin-polarised): 25 s on 16 vCPUs (AMD EPYC).", "Together these used 34 vCPU-minutes."]}}